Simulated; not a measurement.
{"fragment": "AlH(CH3)2F", "formula": "AlC2H7F", "face": "RuAl(100)", "about": "Part of a network of reactions for the thermal atomic layer deposition of RuAl on itself. The slab was cut from the crystal at rev-vdW-DF2's lattice (a = 2.993 Å), and is 8.8 Å thick, with its lowest 57% of atoms held and Al outermost. In rev-vdW-DF2 it had the lowest surface energy of 8 endings of 5 low-index faces that aren't polar, each in its smallest cell, at chemical potentials midway between those of the film's equilibria with its two neighbouring solids. In rev-vdW-DF2's tests of this slab with Cl, CO and an adatom, a finer k-mesh than the energies' moved an energy of adsorption by up to 0.02 eV (0.9%), a wider cell (where the site was the same) by 0.02 eV (0.9%), and more held layers by 0.02 eV (1.2%), where the percentages are of those energies' mean size.", "method": "Plane-wave PAW DFT. rev-vdW-DF2 made the structures and vibrations, from starts that learned potentials proposed, and r²SCAN+rVV10, optB88-vdW and RPBE are single points on those structures. optB88-vdW is close kin to rev-vdW-DF2, so their agreement shows little, and RPBE has no dispersion, so it binds large fragments too weakly. A star marks what is adsorbed. Each fragment is alone in its cell on a clean face, where a film that grows is crowded and rough. Energies are electronic, with no zero-point energy unless they say so. The slab is Al48Ru36, with its lowest 48 atoms held, in a cell of 1.07 nm² by 27.5 Å, with a dipole correction. Its k-mesh is 2×2 shifted for structures and 3×3 for energies, which are extrapolated from a Gaussian smearing of 0.2 eV. Each energy had a search for lower electronic states. rev-vdW-DF2's also tested for a magnet, and the other methods have spin only where it found one. Free molecules and solids were relaxed in rev-vdW-DF2 too, in cells and meshes of their own, and each method has one cutoff for them and the slab. Atoms count as bonded within 1.22 times the sum of their covalent radii plus 0.1 Å, and hollows of different stacking aren't told apart. Wavenumbers are with the slab held still, so by the reduced mass the stretch of a bond to one of its atoms is too low, by up to about half where that atom is much the lighter.", "search": "The learned potential PET-MAD relaxed 112 starts, which were made by docking it at random sites. It then tried 64 changes to the lowest. Another learned potential relaxed 144 more starts. DFT relaxed 4 of the proposed structures.", "known_errors": ["Against 9 binding energies of H, O and small molecules on Ru, Rh and Ir, derived from measurements, the mean absolute error was 0.33 eV (29% of the mean size) in rev-vdW-DF2, 0.49 (43%) in r²SCAN+rVV10, 0.33 (29%) in optB88-vdW and 0.29 (25%) in RPBE. In rev-vdW-DF2, all of them were too strong. RPBE's error is mostly that of NH₃ and two alkanes, which it binds too weakly or not at all. In rev-vdW-DF2, 7 differences between them of over 0.2 eV (0.61 on average) were 25% off, and 100% had the right sign. So rev-vdW-DF2 missed our pass mark (0.2 eV and 25%, with differences under 50% off and 85% right in sign). Trends between faces are barely tested. No measured case had a halogen, a precursor or a large ligand, or was on Mo or a compound.", "In all 26 whole reactions that were checked against tabulated enthalpies (of metal halides, carbonyls and RuO₄), all four methods put the way from the gaseous precursor to the film too far uphill, by a mean 1.6 to 1.9 eV a molecule (47% to 57% of the mean size). Their spread doesn't show this error, and how it's shared among the steps is unknown.", "A random 75 early fragments were searched again, about three times as hard and from another seed. In rev-vdW-DF2 that found a state over 0.1 eV lower (3% of a mean formation energy) in 6 of them, by at most 0.8 eV. The larger ones among them had had about 50 to 65 starts on PET-MAD, where later ones have 112."], "first_starts_that_became_something_else_on_PET-MAD": {"Al(CH3)2F* + H*": 10, "Al(CH3)F* + CH3* + H*": 2}, "formation_energy_eV": {"reaction": "Al(solid) + 2 CH4(g) + HF(g) → AlH(CH3)2F* + H2(g)", "rev-vdW-DF2": -2.52, "r²SCAN+rVV10": -2.74, "optB88-vdW": -2.78, "RPBE": -1.42, "range": "1.36 eV, 58% of their mean size (0.26 eV without RPBE)", "signs": "agree"}, "in_rev-vdW-DF2": {"bonded": "Al to 4 Al and 1 Ru; C to 1 Al (×2); F to 1 Al; H to 1 Al", "bonds_to_the_slab_Å": {"Al1–Al(s)": [2.65, 2.67, 2.68, 2.77], "Al1–Ru(s)": [2.7], "C2–Al(s)": [2.45], "C6–Al(s)": [2.49], "F10–Al(s)": [1.82], "H11–Al(s)": [1.71]}, "own_bonds_Å": {"Al1–C2": 2.07, "Al1–C6": 2.06, "Al1–F10": 1.96, "Al1–H11": 1.83}, "bader_charge_e": -1.15, "bader_charges_e": {"Al1": 2.23, "C2": -0.8, "C6": -0.79, "F10": -0.95}, "work_function_eV": {"clean": 3.36, "with_it": 3.54}, "d_band_centre_of_the_bonded_atoms_when_clean_eV": -1.24, "largest_move_of_a_slab_atom_Å": 0.22, "poses_and_their_eV_above_it_on_the_structures_mesh": [["Al to 4 Al and 1 Ru; C to 1 Al (×2); F to 1 Al; H to 1 Al", 0.0], ["F to 1 Al; H to 1 Al", 0.13]], "structure_Å": "Al1 0.00 0.00 1.66; C2 0.34 -1.84 2.54; H3 1.25 -2.45 2.41; H4 0.54 -1.34 3.52; H5 -0.53 -2.49 2.70; C6 -0.39 1.81 2.57; H7 0.00 1.45 3.54; H8 0.19 2.73 2.41; H9 -1.45 2.07 2.73; F10 1.91 0.38 1.89; H11 -1.79 -0.36 1.80; Ru(s) 0.07 0.01 -1.04; Al(s) -2.11 -0.42 0.12; Al(s) -0.36 2.16 0.11; Al(s) 2.25 0.45 0.11; Al(s) 0.50 -2.13 0.12"}, "run_times": ["a search for a fragment's poses with the learned potential PET-MAD (95 atoms): 429 s on 16 vCPUs (AMD EPYC).", "relaxations with a learned potential, and not DFT (95 atoms): 47 s on one shared H100.", "rev-vdW-DF2 relaxation of a slab, 5 runs (84 to 95 atoms): 28 to 751 s each on 16 vCPUs (AMD EPYC, Intel Xeon).", "rev-vdW-DF2 single point on a slab, with a search for lower electronic states, 3 runs (84 to 95 atoms): 16 to 287 s each on 16 vCPUs (AMD EPYC).", "r²SCAN+rVV10 single point on a slab, with a search for lower electronic states, 2 runs (84 to 95 atoms): 105 to 324 s each on 16 vCPUs (AMD EPYC, Intel Xeon).", "optB88-vdW single point on a slab, with a search for lower electronic states, 2 runs (84 to 95 atoms): 30 to 71 s each on 16 vCPUs (AMD EPYC).", "RPBE single point on a slab, with a search for lower electronic states, 2 runs (84 to 95 atoms): 25 to 34 s each on 16 vCPUs (AMD EPYC).", "rev-vdW-DF2 force constants of an adsorbate by finite differences in the DFT code, 2 runs (95 atoms): 369 to 450 s each on 16 vCPUs (AMD EPYC)."]}